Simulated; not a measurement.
{"formula": "ZnS", "space_group": "F-43m", "property": "the elastic constants, and the bulk, shear and Young's moduli", "method": {"name": "small strains, starting from the crystal as relaxed in rVV10", "program": "VASP 6.6.1", "run_in": "rVV10", "as_run": ["VASP strained the relaxed crystal, in rVV10."], "in_general": "The cell is strained slightly along each independent direction, its atoms are relaxed, and the elastic constants are read from the stresses, in the ground state's own method and magnetic order. The moduli are Hill's means for a dense polycrystal at 0 K. They say how a perfect crystal gives at first, and nothing of when it yields or breaks. Our DFT code, VASP or ABINIT gives the forces and stresses, and our own scripts fit the constants to them. Outside our DFT code they also relax the atoms, and they correct VASP's stress for its cutoff."}, "notes": ["VASP strained the relaxed crystal, in rVV10."], "values": {"bulk_modulus_in_GPa": 70, "shear_modulus_in_GPa": 32, "Young's_modulus_in_GPa": 84}, "structure": {"cell": {"a": 5.458}, "sites": [["Zn", "4a", 0, 0, 0], ["S", "4c", 0.25, 0.25, 0.25]], "relaxed_in": "rVV10", "starting_structure": "a measured one from the Crystallography Open Database"}, "notes_on_the_results": {"notes": ["Elastic constants in GPa (atoms relaxed under strains of about 1%): C₁₁ = 96.3, C₁₂ = 57.5, C₄₄ = 44.9.", "A polycrystal, by Hill's mean: bulk modulus 70.4 GPa, shear modulus 32.1 GPa, Young's modulus 83.5 GPa, Poisson's ratio 0.30."]}, "run_times": {"this_calculation": ["The learned potential PET-OMat, finite-difference Hessian to precondition DFT's relaxation, 2 runs (2 atoms): 11 s each on 4 vCPUs (AMD EPYC).", "VASP, rVV10 relaxation in a fixed cell for the elastic constants, 2 runs (2 atoms, 432 k-points, 2 steps): 18 to 21 s each on 16 vCPUs (AMD EPYC).", "Together these used 12 vCPU-minutes."]}}